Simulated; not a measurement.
{"material": "amorphous Sb₁₂Ge₁₁Te₇₇", "family": "infrared chalcogenide glasses", "design": {"base": "Te", "second": "Ge", "second_percent": 11, "third": "Sb", "third_percent": 12, "fourth": null, "fourth_percent": 0}, "nominal_atomic_percent": {"Ge": 11.0, "Sb": 12.0, "Te": 77.0}, "method": "A learned potential (a NEP) cooled 6 melts of about 100 atoms (starting temperature 1200 K) at 0.7 K/ps, under 0.3 GPa, and another, PET-MAD, annealed them. r²SCAN+rVV10 then relaxed each glass's atoms and volume at 0 K. The melts were cooled under a load, which was chosen to bring six trial glasses near their measured densities. So fast a quench leaves more disorder than a real glass has, and the composition may really crystallise or unmix. VASP then calculated the cells in r²SCAN+rVV10 at one k-point, without spin. A cell counts as relaxed if no force is over 0.15 eV/Å. A learned potential proposes how the ions follow a strain or a field, and directions in which it slides are pinned. That can leave one cell's modulus a fifth too high. The moduli are Voigt's averages, an upper bound. Neighbours are counted within 0.4 Å of the sum of their covalent radii but not across four-membered rings, and their means are over the atoms. The mean bond length averages each kind of bond's median. The formation energy is from the elements' crystals and molecules, whose runs had their own cutoff and k-meshes, with no correction. The electrons' responses are plain r²SCAN's. The spectrum is of independent electrons on a finer mesh, with the empty bands raised by HSE06's shift. Tauc's line is fitted where α is 100,000 to 400,000 per cm. The index is at 1550 nm, from that spectrum alone. The index leaves out the defects' absorption, below the Tauc gap or under 0.25 eV in r²SCAN. A nearly gapless cell's index can be a fifth from the others'.", "check_against_measurements": {"summary": "Against measurements on chalcogenide films and glasses, this method's mean error, and its root-mean-square error in a change, were: density 3% low and 4% (32 cases, and 1 with no value); Young's modulus 14% low and 20% (32 cases); index 7% high and 11% (18 cases); dielectric constant κ 4% high and 24% (8 cases, and 2 with no value); Tauc gap 22% low and 29% (27 cases). Over amorphous materials of all sorts, they were 1% high and 2% for 50 bond lengths, and 1% high and 13% for 53 coordination numbers. Between like materials the Tauc gap did no better than predicting no change. There were too few cases to judge dielectric constant κ. No formation energy or thermal conductivity was compared.", "properties": {"density": {"bar": "met", "least_change_taken_as_resolved": "10%"}, "Young's modulus": {"bar": "missed, with an error in a change of 20%, against a bar of 13% and 44% for predicting no change", "least_change_taken_as_resolved": "22%"}, "refractive index": {"bar": "missed, with an error in a change of 11%, against a bar of 3.5% and 22% for predicting no change", "least_change_taken_as_resolved": "13%"}, "mean bond length": {"bar": "missed, with an error in a change of 2.7% among films, against a bar of 2% and 22% for predicting no change", "least_change_taken_as_resolved": "4%"}, "mean coordination number": {"bar": "missed, with an error in a change of 13% (15% among films), against a bar of 10% and 69% for predicting no change", "least_change_taken_as_resolved": "17%"}}, "failed": {"Tauc gap, between like materials": "an error in a change of 29%, against a bar of 9% and 24% for predicting no change"}}, "remarks": ["Tauc's line is fitted to the cells' mean r²SCAN spectrum of independent electrons, raised by that much, where α is 100,000 to 400,000 cm⁻¹."], "density_g_per_cm3": {"mean": 5.683, "standard_error": 0.027, "cells": 6}, "youngs_modulus_gpa": {"mean": 20.464, "standard_error": 0.404, "cells": 6}, "refractive_index": {"mean": 4.757, "standard_error": 0.066, "cells": 4}, "tauc_gap_ev": {"mean": 0.535, "standard_error": 0.04, "cells": 4}, "mean_coordination": {"mean": 2.517, "standard_error": 0.035, "cells": 6}, "mean_bond_length_angstrom": {"mean": 2.796, "standard_error": 0.009, "cells": 6}, "formation_energy_ev_per_atom": {"mean": 0.061, "standard_error": 0.001, "cells": 6}, "reuss_lower_bound_on_youngs_modulus_gpa": 18.291, "neighbours": {"Ge": {"Ge": {"number": 0.061, "median_distance_angstrom": 2.525}, "Te": {"number": 3.697, "median_distance_angstrom": 2.639}}, "Sb": {"Te": {"number": 3.319, "median_distance_angstrom": 2.908}}, "Te": {"Ge": {"number": 0.528, "median_distance_angstrom": 2.639}, "Sb": {"number": 0.517, "median_distance_angstrom": 2.908}, "Te": {"number": 1.165, "median_distance_angstrom": 2.842}}}, "spectrum": {"note": "Near and below the gap it includes the defect states that so fast a quench leaves.", "photon_energy_ev": [0.5, 1.0, 1.5, 2.0, 2.5, 3.0, 3.5], "epsilon_2": [10.334, 9.061, 15.622, 19.182, 19.551, 17.007, 13.59]}, "notes_on_the_results": {"remarks": ["Cell 1 gave no response to a field. Its gap in r²SCAN is under 0.25 eV, which is too narrow for a finite field.", "Cell 3 gave no response to a field. Its gap in r²SCAN is under 0.25 eV, which is too narrow for a finite field.", "Cell 4 gave no response to a field. Its gap in r²SCAN is under 0.25 eV, which is too narrow for a finite field.", "HSE06's highest filled and lowest empty levels at Γ, which may be a defect's, lie 0.37, 0.73, 0.32, 0.47 eV apart in the cells. It puts the six levels on each side of the gap 0.27 eV further apart, on average, than r²SCAN does.", "The cells' own indices are 4.910, 4.719, 4.598, 4.806, and those cells' mean density is 5.656 g/cm³.", "These cells' mean spectrum absorbs at the index's wavelength (α is about 50,000 cm⁻¹), so that figure is the real part."]}, "run_times": ["melt and quench on a learned NEP in LAMMPS, and an anneal on PET-MAD-S 1.6, 6 runs (100 atoms): 960 to 1,008 s each on 4 vCPUs (AMD EPYC).", "r²SCAN+rVV10 relaxation in VASP, 6 runs (100 atoms): 804 to 2,052 s each on 16 vCPUs (AMD EPYC, Intel Xeon).", "r²SCAN response to a field in VASP, with no result, 3 runs: 73 to 125 s each on 16 vCPUs (AMD EPYC, Intel Xeon).", "r²SCAN+rVV10 elastic constants in VASP, 6 runs (100 atoms): 898 to 2,511 s each on 16 vCPUs (AMD EPYC, Intel Xeon).", "HSE06 levels in VASP, 4 runs (100 atoms): 205 to 276 s each on 16 vCPUs (AMD EPYC, Intel Xeon).", "r²SCAN optical spectrum in VASP, 4 runs (100 atoms): 621 to 1,016 s each on 16 vCPUs (AMD EPYC, Intel Xeon).", "r²SCAN response to a field in VASP (100 atoms): 3,519 s on 16 vCPUs (AMD EPYC).", "r²SCAN+rVV10 force constants in VASP (100 atoms): 624 s on 16 vCPUs (AMD EPYC)."]}